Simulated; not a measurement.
{"formula": "MoCrAs2", "space_group": "Imm2", "property": "plasma frequency and Fermi velocity", "method": {"name": "r²SCAN", "program": "The DFT code and BoltzTraP2 26.3.1", "known_error": "In our tests on 28 metals, its plasma frequencies missed the measured ones by 13% in the median and were mostly too high, most of all in the magnets Fe and FeSn, at 1.7 and 2.6 times the measured."}, "notes": ["BoltzTraP2 interpolated the bands from 1834 irreducible k-points. The sums over the Fermi surface are at 300 K, without spin–orbit coupling. The plasma frequency is Drude's, unscreened. All electrons are taken to have one mean free path λ, which isn't calculated. Correlations that make electrons heavier are left out.", "These are the figures of the magnetic order that is given, and can change much with that order.", "The remaining notes are on the crystal's structure and ground state.", "r²SCAN puts the magnetic metals Cr, Fe and Co too low in energy beside many of their compounds, so one that has been made can seem unstable, most of all where that element is among its competing phases.", "r²SCAN can give a metal moments that are too large, or that the real one lacks, and can choose the wrong order."], "caution": "The crystal's structure or ground state is in some doubt; see the notes after the results.", "values": {"plasma_frequency_eV": 2.13, "rms_fermi_velocity_1e5_m_per_s": 2.89, "resistivity_times_mean_free_path_1e-16_ohm_m2": 35.8, "lowest_plasma_frequency_eV": 0.49, "highest_plasma_frequency_eV": 3.29, "resistivity_times_mean_free_path_along_best_axis_1e-16_ohm_m2": 16.9, "resistivity_times_mean_free_path_along_worst_axis_1e-16_ohm_m2": 375}, "structure": {"cell": {"a": 3.329, "b": 3.377, "c": 11.269}, "sites": [["Mo", "2a", 0, 0, 0], ["Cr", "2b", 0, 0.5, 0.2403], ["As", "2a", 0, 0, 0.4092], ["As", "2b", 0, 0.5, 0.6689]], "relaxed_in": "r²SCAN", "starting_structure": "a calculated one from the Alexandria database"}, "ground_state": {"method": "r²SCAN", "program": "dft", "energy_above_hull_meV_per_atom": 146, "magnetic_order": "antiferromagnetic"}, "notes_on_the_results": {"notes": ["The plasma frequency is 3.29 eV along a, 1.61 along b and 0.49 along c, with a root mean square of 2.13. On their own k-mesh, these sums have 0.33 states per eV and atom at the Fermi level.", "The resistivity times λ is 16.9 × 10⁻¹⁶ Ω m² along a, 45.7 along b and 375 along c, with a harmonic mean of 35.8.", "The remaining notes are on the crystal's structure and ground state.", "Another structure of this formula, one from the Materials Project in space group Pmc2_1, lies 56 meV per atom below the crystal."]}, "run_times": {"this_property": ["r²SCAN single point with band energies, 8 runs (8 atoms, 726 k-points, spin-polarised): from 22 s (bands at 110 k-points) to 70 s (bands at 917 k-points) on 16 vCPUs (Intel Xeon), summing to 6.5 min.", "BoltzTraP2, band interpolation and Boltzmann transport, 4 runs (8 atoms, 8 bands): from 5 s (110 irreducible k-points) to 23 s (1,834 irreducible k-points) on 4 vCPUs (AMD EPYC), summing to 38 s.", "Together these used 1.8 vCPU-hours."]}}